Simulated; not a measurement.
{"formula": "Ba3Tb2P4S16", "space_group": "Pbcn", "property": "the gap and the moments in a hybrid functional", "method": {"name": "a hybrid functional, starting from the crystal as relaxed in r²SCAN", "program": "dft", "settings": {"hybrid": "r2SCANh"}, "run_in": "r²SCANh", "as_run": ["The DFT code calculated the crystal as relaxed in r²SCAN, with no atom moved, in r²SCANh, which has 10% exact exchange at every range, with the rest of exchange and correlation from r²SCAN."], "in_general": "Bands and any moments are made self-consistent in the hybrid from the ground state's magnetic order, with atoms held and without spin–orbit coupling. The less a crystal screens, the more exact exchange it needs. In our tests against 125 nonmagnetic solids' measured gaps, HSE06 was mostly nearer where PBE0 gave under 5 eV, which averaged 0.5 too wide. PBE0 was nearer above. Beyond 6.5 eV both fell short. The DFT code gives the levels and the moments, and our own scripts find the band edges among them.", "caveats": ["The 4f electrons of Tb are held in the core, so these bands lack their levels, some of which may really lie inside a gap.", "Our PAW files hold the 4f electrons of Tb in the core, as those of a trivalent ion, so its 4f moments and levels are left out unless a method treats that shell by name."]}, "notes": ["The DFT code calculated the crystal as relaxed in r²SCAN, with no atom moved, in r²SCANh, which has 10% exact exchange at every range, with the rest of exchange and correlation from r²SCAN.", "The 4f electrons of Tb are held in the core, so these bands lack their levels, some of which may really lie inside a gap."], "values": {"band_gap_by_r²SCANh_in_eV": 3.36}, "structure": {"cell": {"a": 19.291, "b": 10.359, "c": 12.725}, "sites": [["Ba", "4c", 0, 0.1171, 0.25], ["Ba", "8d", 0.2272, 0.2107, 0.6082], ["Tb", "8d", 0.0735, 0.372, 0.8875], ["P", "8d", 0.1028, 0.4956, 0.1399], ["P", "8d", 0.131, 0.0625, 0.9515], ["S", "8d", 0.017, 0.388, 0.0996], ["S", "8d", 0.0322, 0.1192, 0.9147], ["S", "8d", 0.0688, 0.3204, 0.6691], ["S", "8d", 0.1467, 0.0695, 0.1119], ["S", "8d", 0.1498, 0.1151, 0.3943], ["S", "8d", 0.152, 0.4342, 0.2691], ["S", "8d", 0.1677, 0.4945, 0.5147], ["S", "8d", 0.1918, 0.2076, 0.8865]], "relaxed_in": "r²SCAN", "starting_structure": "a measured one from the Crystallography Open Database"}, "notes_on_the_results": {"notes": ["Band gap (r²SCANh): 3.36 eV, indirect, from Γ to a point near k = (0.06, 0.19, 0.21). At their nearest, the two edges' k-points lie 0.16 Å⁻¹ apart. The least direct gap is 3.37 eV, at a point near k = (0, 0, 0.17). r²SCAN's own gap is 2.73 eV, and its least direct gap is 2.74 eV. Here k is in the reciprocal axes of the conventional cell."]}, "run_times": {"this_calculation": ["r²SCANh single point with band energies (100 atoms, 2 k-points, bands at 2 k-points): 2.8 h on 32 vCPUs (Intel Xeon)."]}}